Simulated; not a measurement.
{"step": "Ti(CH2)(CH3)* → Ti(CH3)* + CH2*", "face": "Al₃Ti(110)", "about": "Part of a network of reactions for the thermal atomic layer deposition of Al3Ti on itself. The slab was cut from the crystal at rev-vdW-DF2's lattice (a = 3.833, c = 8.610 Å), and is 8.1 Å thick, with its lowest 57% of atoms held and Al outermost. In rev-vdW-DF2 it had the lowest surface energy of 23 endings of 9 low-index faces that aren't polar, each in its smallest cell, at chemical potentials midway between those of the film's equilibria with its two neighbouring solids. In rev-vdW-DF2's tests of this slab with Cl, CO and an adatom, a finer k-mesh than the energies' moved an energy of adsorption by up to 0.03 eV (1.9%), a wider cell (where the site was the same) by 0.007 eV (0.5%), and more held layers by 0.07 eV (4.5%), where the percentages are of those energies' mean size.", "method": "Plane-wave PAW DFT in our DFT code. rev-vdW-DF2 made the structures and vibrations, from starts that learned potentials proposed, and r²SCAN+rVV10, optB88-vdW and RPBE are single points on those structures. optB88-vdW is close kin to rev-vdW-DF2, so their agreement shows little, and RPBE has no dispersion, so it binds large fragments too weakly. A star marks what is adsorbed. Each fragment is alone in its cell on a clean face, where a film that grows is crowded and rough. Energies are electronic, with no zero-point energy unless they say so. The slab is Al66Ti18, with its lowest 48 atoms held, in a cell of 1.40 nm² by 25 Å, with a dipole correction. Its k-mesh is 2×2 shifted for structures and 3×3 shifted for energies, which are extrapolated from a Gaussian smearing of 0.2 eV. Each energy had a search for lower electronic states. rev-vdW-DF2's also tested for a magnet, and the other methods have spin only where it found one. Wavenumbers are with the slab held still, so by the reduced mass the stretch of a bond to one of its atoms is too low, by up to about half where that atom is much the lighter. Reactants and products are each at their lowest found, and apart, from runs that aren't among those timed here. Atoms count as bonded within 1.22 times the sum of their covalent radii plus 0.1 Å, and hollows of different stacking aren't told apart.", "search": "The learned potential PET-MAD began 18 scans and 40 guesses with the bonds half made, and refined the lowest, which it also tried at 24 other places. Another learned potential climbed from 32 copies of the lowest tops. DFT tried 3 of the lowest paths, and a lower one may exist. Moves between sites and conformers are taken to be faster than the step. One calculator jumped between all these structures, which is the likely cause of any warning on its trajectory's energy.", "known_errors": ["Against 15 barriers of small molecules on Ru, Rh, Ir and NiAl, derived from measurements (three are those of functionals that match molecular beams, one of them RPBE), the mean absolute error was 0.41 eV (46% of the mean size) in rev-vdW-DF2, 0.50 (55%) in r²SCAN+rVV10, 0.35 (39%) in optB88-vdW and 0.16 (18%) in RPBE. On average rev-vdW-DF2 put the 7 from the gas 0.56 eV (77%) too low, the 5 splittings on the surface 0.29 eV (31%) too low and the 3 recombinations 0.28 eV (22%) too high. In rev-vdW-DF2, 29 differences between them of over 0.2 eV (0.87 on average) were 58% off, and 86% had the right sign. So rev-vdW-DF2 missed our pass mark (0.2 eV and 25%, with differences under 50% off and 85% right in sign). RPBE met it. Trends between faces are barely tested. No measured case had a halogen, a precursor or a large ligand, or was on Mo or a silicide.", "In all 26 whole reactions that were checked against tabulated enthalpies (of metal halides, carbonyls and RuO₄), all four methods put the way from the gaseous precursor to the film too far uphill, by a mean 1.6 to 1.9 eV a molecule (47% to 57% of the mean size). Their spread doesn't show this error, and how it's shared among the steps is unknown.", "A random 162 steps were searched again on PET-MAD alone, about three times as hard and from another seed. In rev-vdW-DF2 its top was over 0.1 eV lower (about 14% of a typical barrier) in 24, and that much higher in 11. Only 10 of the lower ones were converged saddles that lead to the products, and those were at most 0.5 eV lower.", "As a test of the program alone, VASP made r²SCAN+rVV10 single points on the same structures for 1099 steps of smaller fragments without spin. Its barriers differed from our DFT code's by a mean 0.004 eV (0.6% of their mean size), and by at most 0.03."], "outcome": "The top is a saddle that was converged on DFT's forces, with a negative curvature along its mode. DFT relaxations from its two sides gave the structures before and after it. Those could stop at 0.05 eV/Å, so either may be a shelf and no true minimum.", "top_above_the_reactants_eV": {"rev-vdW-DF2": 0.99, "r²SCAN+rVV10": 1.18, "optB88-vdW": 0.91, "RPBE": 0.79, "range": "0.39 eV, 40% of their mean size (0.27 eV without RPBE)"}, "reaction_energy_eV": {"rev-vdW-DF2": 0.55, "r²SCAN+rVV10": 0.56, "optB88-vdW": 0.52, "RPBE": 0.59, "range": "0.07 eV, 13% of their mean size (0.04 eV without RPBE)", "signs": "agree"}, "rates": {"about": "By transition-state theory, at kT/h over the highest in free energy of the top and the two sides, with no tunnelling, diffusion or count of equivalent paths. Where two fragments meet, a constant is per site, and is to be multiplied by both coverages. The adsorbate's atoms vibrate harmonically on a rigid slab, with imaginary modes and those under 50 cm⁻¹ raised to that, which understates the entropy of what is loosely bound.", "°C": [200, 300, 400], "forward": {"rev-vdW-DF2_zero_point_change_to_the_top_eV": -0.04, "rev-vdW-DF2_prefactor_over_the_top_at_300_°C_per_s": "7.8e+13", "log10_rate_constant_per_s": {"rev-vdW-DF2": [3.7, 5.6, 6.9], "r²SCAN+rVV10": [1.7, 3.9, 5.4], "optB88-vdW": [4.5, 6.2, 7.4], "RPBE": [5.8, 7.3, 8.3], "range": [4.1, 3.4, 2.9], "range_without_RPBE": [2.8, 2.3, 2.0]}}, "backward": {"rev-vdW-DF2_zero_point_change_to_the_top_eV": -0.02, "rev-vdW-DF2_prefactor_over_the_top_at_300_°C_per_s": "4.8e+13", "log10_rate_constant_per_s": {"rev-vdW-DF2": [9.2, 10.0, 10.6], "r²SCAN+rVV10": [7.2, 8.4, 9.2], "optB88-vdW": [9.6, 10.4, 10.9], "RPBE": [11.7, 12.1, 12.4], "range": [4.5, 3.7, 3.2], "range_without_RPBE": [2.4, 2.0, 1.7]}}}, "in_rev-vdW-DF2": {"apart": {"Ti(CH2)(CH3)*": "Ti to 5 Al and 1 Ti; C to 2 Al; C to 1 Al", "Ti(CH3)*": "Ti to 4 Al and 1 Ti; C to 1 Al", "CH2*": "C to 2 Al and 1 Ti"}, "along_the_path": {"before": {"eV_against_the_top_on_the_structures_mesh": -0.51, "parting_Ti1–C2_Å": 2.25, "bonded": "Ti to 5 Al and 1 Ti; C to 2 Al"}, "top": {"eV_against_the_top_on_the_structures_mesh": 0.0, "parting_Ti1–C2_Å": 3.4, "bonded": "Ti to 4 Al and 1 Ti; C to 2 Al"}, "after": {"eV_against_the_top_on_the_structures_mesh": -0.01, "parting_Ti1–C2_Å": 3.74, "bonded": "Ti to 4 Al and 1 Ti; C to 2 Al"}}, "at_the_top": {"bonds_to_the_slab_Å": {"Ti1–Ti(s)": [2.55], "Ti1–Al(s)": [2.79, 2.8, 2.81, 2.82], "C2–Al(s)": [2.0, 2.0]}, "own_bonds_Å": {"C2–H3": 1.1, "C2–H4": 1.1, "Ti1–C5": 2.08, "C5–H6": 1.1, "C5–H7": 1.1, "C5–H8": 1.1}, "bader_charge_e": -0.85, "bader_charges_e": {"Ti1": 0.98, "C2": -1.41, "H3": -0.0, "H4": 0.02, "C5": -0.46, "H6": 0.02, "H7": 0.01, "H8": 0.0}, "work_function_eV": {"clean": 4.3, "with_it": 4.32}, "d_band_centre_of_the_bonded_atoms_when_clean_eV": 1.23, "largest_move_of_a_slab_atom_Å": 0.22, "wavenumbers_cm-1": "52 70 81 97 128 147 181 304 361 423 483 499 530 698 719 1029 1291 1342 1352 2896 2909 2978 2999 3020", "structure_Å": "Ti1 0.00 0.00 1.15; C2 -2.70 2.03 1.53; H3 -2.73 1.08 2.08; H4 -2.67 2.88 2.23; C5 0.15 0.07 3.22; H6 -0.26 0.99 3.67; H7 -0.38 -0.81 3.62; H8 1.23 -0.01 3.44; Ti(s) -0.05 0.02 -1.40; Al(s) -1.41 -2.17 0.06; Al(s) 1.35 2.22 0.05; Al(s) 1.33 -2.21 0.07; Al(s) -1.34 2.20 0.07; Al(s) -4.17 2.07 0.18"}}, "doubts": ["Some of these results are doubtful; see the notes after them."], "notes_on_the_results": {"doubts": ["Ti(CH2)(CH3)* has a moment in r²SCAN+rVV10 that differs from rev-vdW-DF2's by over 2 μB, so that energy may include the slab's own magnetism.", "On a rigid slab the saddle has no imaginary mode, so its lowest one is left out of the rates."]}, "run_times": ["a search for a fragment's poses with the learned potential PET-MAD (92 atoms): 557 s on 16 vCPUs (Intel Xeon).", "a search for a step's saddles with the learned potential PET-MAD (92 atoms): 1,076 s on 16 vCPUs (AMD EPYC).", "rev-vdW-DF2 search for a saddle and its ends in our DFT code, with the learned potential PET-MAD choosing the steps, 2 runs (92 atoms): 983 to 3,365 s each on 16 vCPUs (Intel Xeon).", "rev-vdW-DF2 relaxation of a slab in our DFT code (84 atoms): 22 s on 16 vCPUs (AMD EPYC).", "rev-vdW-DF2 single point on a slab in our DFT code, with a search for lower electronic states, 3 runs (84 to 92 atoms): 16 to 454 s each on 16 vCPUs (AMD EPYC, Intel Xeon).", "r²SCAN+rVV10 single point on a slab in our DFT code, with a search for lower electronic states, 2 runs (84 to 92 atoms): 87 to 288 s each on 16 vCPUs (AMD EPYC).", "optB88-vdW single point on a slab in our DFT code, with a search for lower electronic states, 2 runs (84 to 92 atoms): 23 to 62 s each on 16 vCPUs (AMD EPYC).", "RPBE single point on a slab in our DFT code, with a search for lower electronic states, 2 runs (84 to 92 atoms): 21 to 29 s each on 16 vCPUs (AMD EPYC).", "searches for saddles and their ends with a learned potential, and not DFT (92 atoms): 38 s on one shared H100.", "rev-vdW-DF2 force constants of an adsorbate by finite differences in our DFT code, 2 runs (92 atoms): 491 to 512 s each on 16 vCPUs (AMD EPYC)."]}